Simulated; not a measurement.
{"formula": "Ca3TeO6", "space_group": "P2_1/c", "property": "point defect", "of": {"defect": "O vacancy", "site": ["O", "4e", 0.1689, 0.1784, 0.4505]}, "method": {"name": "r²SCAN supercell at one k-point, searched from several starting structures in PBEsol, corrected for its size, and set against HSE06's band edges", "program": "VASP 6.6.1, with our DFT code for the band edges and the permittivity, and pydefect 0.10.1 for the correction", "known_error": "Seven anion vacancies' levels were 0.6 eV from measured ones on average; formation energies were 0.5 eV off for Schottky and Frenkel pairs, nearly all in halides, and a like calculation of neutral oxygen vacancies was 0.8 eV off."}, "notes": ["Charges from +2 to 0 were calculated, in a supercell of 80 atoms whose images lie 11.1 Å apart. There, at one mean-value k-point, away from Γ, VASP relaxed nine defect structures with PBEsol, and then, with r²SCAN, the best at each charge that the defect held. A relaxation stops, often at its first step in the second functional, once it is predicted to gain under 4 meV more in the first or 8 meV in the second, and that gain is counted. One that runs out of steps may have up to 50 meV left. The size correction (after Kumagai and Oba) uses a static permittivity of 11.5 to 17.8 by axis. Of three sites it is on the one that is lowest at a charge of +2, by 0.15 and 0.23 eV in PBEsol. Its other charges were started only there, and on another site its levels may differ.", "The remaining notes are on the crystal's structure and ground state.", "The gap in r²SCAN is typically 20 to 30% too narrow, by our tests."], "caution": "Some of these results are doubtful; see the notes after them.", "values": {"host_band_gap_eV": 5.45, "stable_charges": [2, 0], "further_charges_may_be_stable": true, "transition_levels": [{"charges": "+2/0", "above_valence_band_eV": 2.44, "below_conduction_band_eV": 3.02}], "formation_energy_with_fermi_level_at_valence_band_top_eV": {"+2": -3.19, "+1": -0.69, "0": 1.69}, "formation_energy_with_fermi_level_in_mid_gap_eV": 1.69, "growth_for_these_energies": {"favours_the_defect": "most", "chemical_potentials_from_elements_at_0_K_eV": {"O": -2.29}, "in_equilibrium_with": ["elemental Te", "solid CaO from the Materials Project"]}, "opposite_growth": {"chemical_potentials_from_elements_at_0_K_eV": {"O": -1.1}, "in_equilibrium_with": ["O₂ gas at 1000 K and 1 bar"], "adds_to_formation_energy_eV": 1.19}, "capture_of_a_carrier": {"charge_before": 2, "captures": "electron", "zero_phonon_line_eV": 2.96, "relaxation_energy_eV": 2.16, "mean_phonon_energy_meV": 45, "huang_rhys_factor": 47.8, "classical_barrier_to_nonradiative_capture_eV": 0.07, "emission_peak_if_radiative_eV": null, "emission_width_at_300_K_eV": null}}, "structure": {"cell": {"a": 5.566, "b": 5.812, "c": 9.742, "beta": 124.55}, "sites": [["Ca", "2a", 0, 0, 0], ["Ca", "4e", 0.2288, 0.0549, 0.745], ["Te", "2d", 0.5, 0, 0.5], ["O", "4e", 0.1689, 0.1784, 0.4505], ["O", "4e", 0.26, 0.7258, 0.43], ["O", "4e", 0.3885, 0.0542, 0.2752]], "relaxed_in": "r²SCAN", "starting_structure": "a calculated one from the Materials Project"}, "ground_state": {"method": "r²SCAN", "program": "our DFT code", "energy_above_hull_meV_per_atom": 0, "magnetic_order": "none"}, "notes_on_the_results": {"notes": ["Aligned by the mean electrostatic potential, HSE06's valence-band top lies 0.82 eV below r²SCAN's, and its conduction-band bottom 0.32 eV above r²SCAN's, whose gap is 4.31 eV with the supercell's settings. These values leave out spin–orbit coupling, which hardly changes the ground state's gap. Unless it is said below, a deep level stays put while those edges move, so its depth changes by that edge's shift.", "The level (+2/0) takes more than one electron at once, but there the charge +1 lies 0.06 eV higher, so near that a negative U isn't shown.", "At a charge of +2, one O atom nearby moves 1.5 Å, to lie between two empty sites, and then has 1 Te at 1.89 Å and 3 Ca at 2.45 to 2.54 Å. At a charge of 0, its nearest Te (at first 1.92 Å away) moves about 0.2 Å inwards, and its nearest Ca (at first 2.26 Å away) moves about 0.05 Å outwards.", "At a charge of +2 the defect can capture an electron from the conduction-band bottom, which frees 2.96 eV. The atoms then move, by 7.4 amu^½ Å in mass-weighted distance, and give 2.16 eV to phonons, so the emission peaks at 0.80 eV. Of that relaxation, 0.42 eV is the correction for the cell's size, mostly for the ions' polarisation beyond it. The motion and its forces are only those within the cell. By the forces that set off that motion, the phonons' mean energy is 45 meV, and so the Huang–Rhys factor is 48. That makes the band 0.74 eV wide at half its height in the cold, and 0.88 eV at 300 K. The two states' parabolas cross 0.07 eV up, which is the classical barrier to capture without light. Any error in HSE06's gap passes into these energies. This capture is at the level (+2/+1), 2.49 eV above the valence-band top and 2.96 eV below the conduction-band bottom. That isn't among the levels above, since the state at a charge of +1 misses being stable by 0.06 eV where it comes nearest. In that state, with one unpaired electron and 92% of the atoms' spin on one Te and four O, one O atom nearby moves 2.7 Å, into the empty site (so that the vacancy is then on that atom's site), and then has 1 Te at 1.95 Å and 3 Ca at 2.26 to 2.63 Å. Stiff modes rule the phonons' mean energy, so the Huang–Rhys factor is a lower bound. By these energies so much of what the capture frees goes to phonons that it would hardly give light, so its peak and width are only for information. The electron is taken from its band's edge, though by this method it first traps itself in this crystal, by 1.00 eV, which would lower the zero-phonon line by as much. In our tests in GaN, this method's emission peaks were 0.15 to 0.9 eV too low.", "No run was made at a negative charge, since the search stops where PBEsol shows no level of the defect's own for more electrons, so such a state isn't ruled out.", "O₂ is taken as no richer than at 1000 K and 1 bar, and all else is at 0 K. With the Fermi level less than 1.59 eV above the valence-band top its energy is below zero, so it would form until it had pushed the Fermi level back.", "Only the nearest neighbours are listed, so longer bonds may be left out. HSE06 often makes so wide a gap too narrow, by a few tenths of an eV or, in the widest, by over 2 eV, so levels may lie further from one edge or both than is given, and one just inside the true gap may be missed. The edges' error also passes into the formation energies of charged states, and of those with a shallow or localised carrier.", "Another form of this crystal is 2 meV per atom lower, so this one may be unstable to a distortion that this supercell can't hold."]}, "run_times": {"this_property": ["Our DFT code, r²SCAN single point (20 atoms, 36 k-points): 16 s on 4 vCPUs (AMD EPYC).", "Our DFT code, HSE06 single point with band energies (20 atoms, 24 k-points, bands at 5 k-points): 96 s on 16 vCPUs (AMD EPYC).", "Our DFT code, r²SCAN single point with band energies (20 atoms, 72 k-points, bands at 4 k-points): 18 s on 4 vCPUs (AMD EPYC).", "Our DFT code, r²SCAN DFPT Γ-point phonons, permittivity and Born charges with their ground state (20 atoms, 36 k-points, further k-points of its own for the field's response): 42 s on 16 vCPUs (AMD EPYC).", "pydefect, finite-size charge corrections, 10 runs: 2 to 3 s each on 4 vCPUs, summing to 21 s.", "Its runs, timed or not, include those on the perfect crystal, and any on an element, but not those behind its hull of competing phases."]}}